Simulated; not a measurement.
{"formula": "PrSi", "space_group": "Pnma", "property": "phonon-limited electrical resistivity", "method": {"name": "Harmonic phonons and their coupling to the electrons by linear response in r²SCAN, without spin–orbit coupling, and then the Boltzmann equation, whose result our own script scales to the converged plasma energy", "program": "our DFT code", "known_error": "In our tests it gave 0.35 to 1.6 times the measured resistivities of 37 compounds, and typically 0.85 times, but no crystal in those tests has 4f moments."}, "notes": ["The mesh of phonons stands for a supercell 12 Å wide. The electrons' smearing of 0.4 eV, with which the phonons were calculated, can hide a weak charge-density wave. For the sums over the Fermi surface, the phonons and their coupling were interpolated onto a much denser mesh.", "The resistivity that is given without an axis is the inverse of the conductivity's mean over directions, the mean free path is a mean too, and the plasma energy a root mean square.", "The 4f moments of Pr, which would scatter the carriers too, are left out.", "In our tests on 20 superconductors, λ in r²SCAN was typically 1.5 times the value inferred from experiment.", "The remaining notes are on the crystal's structure and ground state.", "Pr is calculated as trivalent, with its 4f electrons held in the core, so their moment and levels are left out. Its PAW file is pslibrary's, regenerated with an added f projector that was set by agreement with VASP."], "caution": "Some of these results are doubtful; see the notes after them.", "values": {"resistivity_300K_microohm_cm": 48, "resistivity_by_axis_300K_microohm_cm": {"a": 70, "b": 28, "c": 77}, "resistivity_rise_300K_percent_per_K": 0.37, "resistivity_77K_microohm_cm": 7.2, "resistivity_of_8nm_wire_along_best_of_three_axes_300K_microohm_cm": 37, "current_weighted_mean_free_path_300K_nm": 4.5, "drude_lifetime_300K_fs": 10, "electronic_thermal_conductivity_by_wiedemann_franz_300K_W_per_m_K": 15, "plasma_energy_eV": 3.2, "plasma_energy_by_axis_eV": {"a": 2.5, "b": 4.3, "c": 2.5}, "root_mean_square_fermi_speed_1e6_m_per_s": 0.39, "states_of_both_spins_at_fermi_level_per_eV_per_atom": 0.65, "electron_phonon_coupling_lambda": 0.4, "transport_electron_phonon_coupling": 0.44, "phonon_energy_below_which_half_of_the_transport_coupling_lies_meV": 14, "phonon_energy_below_which_half_of_the_resistivity_at_77K_lies_meV": 13}, "measured": ["Measured: resistivity 102 μΩ cm (293 K)."], "structure": {"cell": {"a": 8.358, "b": 3.967, "c": 5.985}, "sites": [["Pr", "4c", 0.1794, 0.25, 0.1133], ["Si", "4c", 0.0345, 0.25, 0.6192]], "relaxed_in": "r²SCAN", "starting_structure": "a calculated one from the Materials Project"}, "ground_state": {"method": "r²SCAN", "program": "our DFT code", "energy_above_hull_meV_per_atom": 0, "magnetic_order_without_4f_moments": "none"}, "notes_on_the_results": {"notes": ["In μΩ cm, the resistivity is 1207 times the transport coupling, λ_tr, over the square of the plasma energy in eV, times 0.95 for how fully 300 K excites the phonons, and times 0.98 for the rest: the current favours the states that scatter least, and the bands change within kT of the Fermi level. The rise with temperature and the value at 77 K are by Ziman's formula, which at 77 K lay 10 to 80% above the full Boltzmann equation in our tests.", "The wire is a square one along b, the best of three directions at right angles, whose walls scatter every electron diffusely. Wires in other directions may differ: in our two tests on cubic metals, they gave up to 7% more in NiAl, and about twice as much in ReO₃.", "The mean free path isn't scaled to the converged plasma energy, and its convergence with the mesh for the Fermi surface wasn't checked. With an eighth of the points on the mesh for the Fermi surface, the resistivity comes out within 1%, and the wire's differs by 1%. The full mesh's density of states is within 3% of the converged one. The phonons' own mesh wasn't refined. At q = (0.5, 0, 0), q = (0.5, 0, 0.5), q = (0.5, 0.5, 0) and q = (0.5, 0.5, 0.5) in the reciprocal axes of the cell that is given, where a distortion would double the primitive cell, the phonons are merely interpolated, so an instability there could be missed."]}, "run_times": {"this_property": ["Our DFT code, r²SCAN single point, 2 runs (8 atoms): 7 s (48 k-points) and 16 s (432 k-points) on 4 vCPUs (AMD EPYC).", "Our DFT code, r²SCAN relaxation (8 atoms, 210 k-points, 2 steps): 6 s on 16 vCPUs (AMD EPYC).", "Our DFT code, r²SCAN DFPT electron–phonon coupling with its ground state, Boltzmann resistivity and Eliashberg equations (8 atoms, 216 k-points, 8-point q-mesh, 4,096-point fine k- and q-mesh): 35 min on 60 vCPUs (Intel Xeon).", "Together these used 35 vCPU-hours."]}}